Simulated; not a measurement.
{"formula": "K2SeCl4", "space_group": "I4/mmm", "property": "effective masses", "method": {"name": "r²SCAN+rVV10 without spin–orbit coupling or phonons, as the bare bands' conductivity masses, averaged over each edge's carriers at 300 K", "program": "The DFT code and BoltzTraP2 26.3.1", "known_error": "We have no test on bands as narrow as its holes', whose masses depend strongly on the functional, and whose real carriers often hop as small polarons, while in our tests the electrons' masses of 12 semiconductors were 8% off HSE06's."}, "notes": ["A carrier's mass is the harmonic mean over directions.", "The distance to the next band is the least at one k-point, among the states within 0.1 eV of the edge.", "Coordinates of k are in the reciprocal axes of the conventional cell.", "The remaining notes are on the crystal's structure and ground state.", "The gap of a halide in r²SCAN+rVV10 is typically 25 to 35% too narrow, by our tests."], "structure": {"cell": {"a": 7.069, "c": 8.042}, "sites": [["K", "4d", 0, 0.5, 0.25], ["Se", "2a", 0, 0, 0], ["Cl", "8h", 0.2457, 0.2457, 0]], "relaxed_in": "r²SCAN+rVV10", "starting_structure": "a calculated one from the Alexandria database"}, "values": {"electron_mass_mₑ": 0.84, "electron_masses_by_direction_mₑ": {"in the ab plane": 0.57, "along c": 13}, "electron_density_of_states_mass_mₑ": 3.3, "effective_density_of_conduction_states_at_300_K_per_cm3": 1.5e+20, "conduction_bottom_at": "near k = (0.52, 0, 0)", "distance_to_the_next_conduction_band_eV": 0.67, "hole_mass_mₑ": 8.6, "hole_masses_by_direction_mₑ": {"in the ab plane": 6.9, "along c": 17}, "hole_density_of_states_mass_mₑ": 15, "effective_density_of_valence_states_at_300_K_per_cm3": 1.4e+21, "valence_top_at": "zone-boundary point k = (0.5, 0.5, 0.5)", "distance_to_the_next_valence_band_eV": 1.03}, "ground_state": {"method": "r²SCAN+rVV10", "program": "dft", "energy_above_hull_meV_per_atom": 35, "magnetic_order": "none"}, "run_times": {"this_property": ["r²SCAN+rVV10 single point with band energies (7 atoms, 75 k-points, bands at 40 k-points): 13 s on 4 vCPUs (Intel Xeon).", "r²SCAN+rVV10 single point with band energies, 4 runs (7 atoms, 75 k-points): from 14 s (bands at 252 k-points) to 24 s (bands at 320 k-points) on 16 vCPUs (Intel Xeon), summing to 79 s.", "BoltzTraP2, band interpolation and Boltzmann transport (7 atoms, 3 bands, 486 irreducible k-points): 6 s on 4 vCPUs (AMD EPYC).", "Together these used 22 vCPU-minutes."]}}